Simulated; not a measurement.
{"formula": "Na6HgO4", "space_group": "P6_3mc", "property": "relaxed structure and formation energy", "method": {"name": "r²SCAN", "program": "dft", "known_error": "On oxides and halides in our tests, it missed measured formation enthalpies by 0.07 eV per atom and volumes by 1% on average. Its competing phases and elements may have used any of our builds. Put on one zero, their energies agreed within 0.13 meV per atom in nine of ten, but about one magnetic run in fifty ended in another state."}, "notes": ["The values with spin–orbit coupling rest on a further run, with no atom moved. All the others leave it out.", "The hull is built from a list of measured and predicted phases of these elements, in the same method. Most of those were relaxed by a learned potential and then loosely by DFT, which in a few left the potential's cell as it was.", "A label such as Na1 counts that element's sites, in the structure's order.", "The formation energy is relative to bcc Na, solid Hg and O₂ molecules.", "Our list of phases has no other structure of this formula, so none was compared.", "The gap in r²SCAN is typically 20 to 30% too narrow, by our tests."], "structure": {"cell": {"a": 7.861, "c": 5.982}, "sites": [["Na", "6c", 0.1386, 0.8614, 0], ["Na", "6c", 0.4593, 0.5407, 0.3543], ["Hg", "2b", "1/3", "2/3", 0.748], ["O", "2b", "1/3", "2/3", 0.1124], ["O", "6c", 0.178, 0.822, 0.6047]], "relaxed_in": "r²SCAN", "before_relaxation": {"source": "a guess, made by putting other elements into a known structure and scaling its cell", "space_group": "P6_3mc", "cell": {"a": 7.902, "c": 6.11}, "sites": [["Na", "6c", 0.1423, 0.8577, 0], ["Na", "6c", 0.4632, 0.5368, 0.3324], ["Hg", "2b", "1/3", "2/3", 0.723], ["O", "2b", "1/3", "2/3", 0.0622], ["O", "6c", 0.1883, 0.8117, 0.6101]]}}, "values": {"formation_energy_eV_per_atom": -1.187, "energy_above_hull_meV_per_atom": 102, "cohesive_energy_eV_per_atom": 2.85, "band_gap_eV": 1.28, "gap_is_direct": true, "least_direct_gap_eV": 1.28, "density_g_per_cm3": 4.18, "volume_Å3_per_atom": 14.55, "magnetic_order": "none", "formation_energy_with_spin_orbit_eV_per_atom": -1.191, "band_gap_with_spin_orbit_eV": 1.26, "least_direct_gap_with_spin_orbit_eV": 1.26, "dimensions_of_bonding": 3, "is_polar": true, "nearest_neighbours_Å": {"Hg–O": 2.18, "Na–O": 2.24}, "neighbours": {"Na1": "4 O (2 at 2.29, 1 at 2.42 and 1 at 2.74 Å) [NaO₄, with angles of 91, 103, 109 and 133°]", "Na2": "5 O (1 at 2.24, 2 at 2.46 and 2 at 2.95 Å), 2 Na at 2.88 Å and 2 Hg at 2.89 and 2.91 Å [1 more O at 3.22 Å]", "Hg": "4 O (1 at 2.18 and 3 at 2.28 Å) [HgO₄ tetrahedron]", "O1": "1 Hg at 2.18 Å and 6 Na (3 at 2.24 and 3 at 2.74 Å)", "O2": "1 Hg at 2.28 Å and 7 Na (5 at 2.29 to 2.46 and 2 at 2.95 Å)"}, "lowest_mixture_of_other_formulas": [{"formula": "Na2O", "space_group": "Fm-3m", "share_of_atoms": 0.545, "formation_energy_eV_per_atom": -1.356, "structure_is_from": "the Materials Project"}, {"formula": "Na2HgO2", "space_group": "I4/mmm", "share_of_atoms": 0.455, "formation_energy_eV_per_atom": -1.207, "structure_is_from": "the Materials Project"}], "energy_above_that_mixture_meV_per_atom": 102}, "notes_on_the_results": {"notes": ["DFT reaches this structure both by itself and after a learned potential has taken the relaxation's first steps. No distortion of lower symmetry was looked for, except any that an order of spins or orbitals brings, so the crystal may be unstable against one.", "Through its 4 O, Na1 shares edges with 4 Na and 1 Hg, and corners with 15 Na (Na–O–Na 91 to 154°) and 2 Hg. Through its 5 O, Na2 shares edges with 8 Na and 2 Hg, and corners with 13 Na (Na–O–Na 112 to 154°) and 1 Hg. Through its 4 O, Hg shares edges with 9 Na, and corners with 9 Na.", "No moments survive from a start with parallel spins.", "The band gap is direct, at Γ."]}, "run_times": {"relaxation_and_ground_state": ["The learned potential PET-MAD, first guess at the structure, which DFT may not use (22 atoms): 11 s on 4 vCPUs (AMD EPYC).", "r²SCAN single point, 4 runs (22 atoms): from 20 s (36 k-points) to 30 s (175 k-points) on 4 vCPUs (Intel Xeon), summing to 1.7 min.", "r²SCAN relaxation, 2 runs (22 atoms, 36 k-points, 5 steps): 29 to 30 s each on 4 vCPUs (Intel Xeon).", "r²SCAN single point with band energies (22 atoms, 36 k-points, bands at 46 k-points): 15 s on 16 vCPUs (Intel Xeon).", "r²SCAN single point with band energies (22 atoms, 36 k-points, bands at 3 k-points): 20 s on 4 vCPUs (Intel Xeon).", "r²SCAN+SOC single point with band energies (22 atoms, 36 k-points, bands at 8 k-points): 27 s on 16 vCPUs (Intel Xeon).", "Together these used 24 vCPU-minutes."]}}